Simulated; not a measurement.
{"formula": "GaAs", "crystal": "GaAs", "space_group": "F-43m", "property": "how much a point defect lowers the lattice thermal conductivity", "of": {"defect": "O between the atoms", "charge": -2, "unpaired_electrons": 0, "masses_amu": {"O": 16.0}, "1e20_per_cm3_as_percent_of_the_atoms": 0.23}, "series": ["Defects between the atoms in GaAs, at a charge of −2, as scatterers of heat", "O between the atoms in GaAs, at each charge, as a scatterer of heat", "O between the atoms in different crystals, at a charge of −2, as a scatterer of heat"], "method": {"programs": "VASP 6.6.1 for the forces, phono3py 4.13 for three-phonon scattering and the Boltzmann equation, FourPhonon 1.3 for four-phonon scattering, and our own scripts for the sum over the three lowest branches, isotope scattering (by Tamura's formula), relaxations, force constants and T-matrix", "steps": ["The defect's spin and starting structure were taken from a separate search of ours in VASP, among several structures. By that search's energies in r²SCAN, set against HSE06's band edges, this is its stable charge for Fermi levels from 1.13 to 1.36 eV above the valence-band top, in a gap of 1.36 eV.", "It was relaxed in r²SCAN in supercells of 64 and 216 sites, and from r²SCAN's structure in HSE06 and in PBEsol in 64, each at that method's own lattice constants, in a uniform background charge. Since one k-point can distort a defect in the small supercell, r²SCAN relaxed it there with 4 symmetric ones, and the force that one alone then leaves was taken out of the other two methods' relaxations. Its distances and stretching constants are given for the large supercell in r²SCAN, and for the small one in the other two.", "In each of those, force constants were calculated for the guest and its first neighbours, and for any far-moved or spin-bearing atoms and their neighbours, by moves of ±0.02 Å, with symmetry used for equivalent atoms. HSE06 and PBEsol take the change from the small supercell to the large one from r²SCAN. Further out, to about 11 Å, the change in the force constants comes from the defect's strain and the pure crystal's third-order constants.", "Each phonon's rate of scattering is the T-matrix's, which holds to all orders for one defect in an endless crystal (after Mingo and others, 2010). It's averaged over the defect's orientations, multiplied by the concentration, and added to the phonon's other rates. A rate that is given for a frequency is a weighted mean over the phonons within about 12% of it, each scaled to it as the fourth power (or within about 20% and as the square, for the pure crystal's). So near a sharp resonance it can be far from the rate at that very frequency. Mass and bonds interfere, so their separate parts don't add up to the whole. A resonance here is a frequency at which one scattering channel's phase shift rises through an odd multiple of π/2, where that channel scatters as strongly as it can. It may be sharp or very broad, and is counted only if the shift goes on by at least 0.1π before it falls back. The shifts are found with the crystal's spectrum smoothed over about 0.2% of its highest frequency, so a resonance that needs a sharper feature of that spectrum, such as a flat band's edge, isn't counted. In 200 tests on coarser grids of frequencies and wavevectors, 96% gave the same result within 3%. In the others the lowest resonance moved by up to 60%, or was found on only one grid.", "The pure crystal was relaxed in each method, at 0 K and with no thermal expansion. HSE06's was relaxed in r²SCAN with the hybrid's change in the forces and stress added, as found in a supercell of 64 atoms.", "Its harmonic force constants come from moving each atom by ±0.02 Å, in r²SCAN in a supercell of 216 atoms. HSE06's and PBEsol's are those, plus the method's own difference from r²SCAN in 64 atoms. Each supercell has one k-point, away from Γ, and a cutoff of 420 eV. The host's Ga has its d shell in the PAW core. The dipoles' long-range part has VASP's Born charges in PBEsol, and the electronic permittivity in r²SCAN from our DFT code. It's multiplied by 1.01 in HSE06 and 0.88 in PBEsol, as fitted to their distant force constants.", "Its third- and fourth-order constants were fitted to the forces in small, randomly shaken supercells, in r²SCAN and in PBEsol. HSE06 has no fit of its own. It takes r²SCAN's, with the third order multiplied by 1.03, the ratio of the two methods' cubic forces in one shaken supercell.", "The conductivity is the lattice's alone, with three-phonon, four-phonon and natural isotope scattering, and is a mean over directions unless one is named. Relaxation times were summed over a mesh of 29,791 wavevectors, except in the three lowest branches, which our own script summed over 6,000 distinct ones that crowd towards Γ. There the three- and four-phonon rates are interpolated, with the three-phonon ones near Γ calculated on meshes two and four times as fine. For longer waves than were calculated, both are taken to fall as the square of the frequency. What the full solution of the Boltzmann equation adds to the relaxation times' result was taken from a mesh of 9,261 wavevectors, and the tunnelling between branches was added."], "known_error": "This method missed our pass mark against measurements at 300 K. For 11 impurities that give few free carriers, r²SCAN's added thermal resistivity is typically off by a factor of 1.6, either way, where the mark was 1.5. The worst three are off by 2.5 to 3, and the conductivity itself typically by 22%. Of 21 pairs of their samples that differ clearly, 15 are in the right order. A twelfth impurity gave no result. No interstitial is in that check. It's much worse for dopants that give free carriers. For five in Si, 3C-SiC and GaN, the measured added resistivity is typically four times r²SCAN's, and can be far more, probably because the carriers' own scattering is left out. So these values aren't those of a crystal with that many free carriers. The change in the force constants is cut off beyond the nearest atoms, in every method alike. Against r²SCAN's own forces for a frozen sound wave, on ten dopants, that put the bonds' part of the scattering off by about 10% in the middle of the acoustic band, and by a typical factor of 1.5 (2.7 at worst) at the lowest frequencies tested, either way. Against published calculations of 12 defects, r²SCAN's added resistivity is within 40% for nine. For three shallow dopants it's about two to four times smaller than theirs, which we haven't explained."}, "results": {"r²SCAN": {"mean_conductivity_at_300_K_without_free_carriers_W_per_m_K": {"pure": 43.2, "1e17 per cm³": 43.1, "1e18 per cm³": 42.6, "1e19 per cm³": 38.5, "1e20 per cm³": 23.6, "1e21 per cm³": 9.86}, "defects_per_cm3_that_lower_it_by": {"a tenth": 9.2e+18, "half": 1.3e+20}, "with_1e20_defects_per_cm3": {"fall_at_300_K_percent": 45, "added_thermal_resistivity_at_300_K_m_K_per_kW": 19, "conductivity_at_300_K_with_part_of_the_scattering_W_per_m_K": {"the change of the bonds alone, as if the guest had no mass": 24.1}, "other_conductivities_W_per_m_K": {"at 200 K": {"pure": 70.5, "with_defects": 32.4}, "at 400 K": {"pure": 30.7, "with_defects": 18.8}, "at 600 K": {"pure": 19.0, "with_defects": 13.4}, "with boundaries that limit free paths to 20 nm, at 300 K": {"pure": 7.19, "with_defects": 4.96}, "with boundaries that limit free paths to 100 nm, at 300 K": {"pure": 16.6, "with_defects": 9.11}, "with boundaries that limit free paths to 1000 nm, at 300 K": {"pure": 31.2, "with_defects": 15.5}}, "below_which_half_of_the_heat_is_carried_by_relaxation_times_at_300_K": {"frequency_THz": {"pure": 1.8}, "free_path_nm": {"pure": 190}}, "mean_scattering_rates_of_phonons_at_300_K_per_ns": {"0.5 THz": {"by_the_defects": 0.065, "by_their_bonds_alone": 0.064, "in_the_pure_crystal": 2.2}, "1 THz": {"by_the_defects": 1.2, "by_their_bonds_alone": 1.2, "in_the_pure_crystal": 4.8}, "1.5 THz": {"by_the_defects": 10, "by_their_bonds_alone": 9.1, "in_the_pure_crystal": 9.0}, "2 THz": {"by_the_defects": 84, "by_their_bonds_alone": 79, "in_the_pure_crystal": 30}, "3 THz": {"by_the_defects": 66, "by_their_bonds_alone": 65, "in_the_pure_crystal": 49}, "4 THz": {"by_the_defects": 70, "by_their_bonds_alone": 67, "in_the_pure_crystal": 85}}}, "lowest_resonance": {"frequency_THz": 2.6}, "the_guest's_neighbours": [{"to": "4 Ga", "distance_Å": 2.06, "stretching_constant_eV_per_Å2": 2.1}, {"to": "6 As", "distance_Å": 2.98, "stretching_constant_eV_per_Å2": 2.4}], "principal_stiffnesses_against_moving_that_atom_alone_eV_per_Å2": {"O": [9.4, 9.4, 9.4]}}, "HSE06": {"mean_conductivity_at_300_K_without_free_carriers_W_per_m_K": {"pure": 46.9, "1e17 per cm³": 46.8, "1e18 per cm³": 46.3, "1e19 per cm³": 41.5, "1e20 per cm³": 24.9, "1e21 per cm³": 10.4}, "defects_per_cm3_that_lower_it_by": {"a tenth": 8.4e+18, "half": 1.2e+20}, "with_1e20_defects_per_cm3": {"fall_at_300_K_percent": 47, "added_thermal_resistivity_at_300_K_m_K_per_kW": 19, "conductivity_at_300_K_with_part_of_the_scattering_W_per_m_K": {"the change of the bonds alone, as if the guest had no mass": 25.5}, "other_conductivities_W_per_m_K": {"at 200 K": {"pure": 76.5, "with_defects": 34.2}, "at 400 K": {"pure": 33.4, "with_defects": 19.9}, "at 600 K": {"pure": 20.8, "with_defects": 14.3}, "with boundaries that limit free paths to 20 nm, at 300 K": {"pure": 7.42, "with_defects": 5.08}, "with boundaries that limit free paths to 100 nm, at 300 K": {"pure": 17.3, "with_defects": 9.33}, "with boundaries that limit free paths to 1000 nm, at 300 K": {"pure": 33.3, "with_defects": 16.0}}, "below_which_half_of_the_heat_is_carried_by_relaxation_times_at_300_K": {"frequency_THz": {"pure": 1.8}, "free_path_nm": {"pure": 220}}, "mean_scattering_rates_of_phonons_at_300_K_per_ns": {"0.5 THz": {"by_the_defects": 0.061, "by_their_bonds_alone": 0.06, "in_the_pure_crystal": 1.9}, "1 THz": {"by_the_defects": 1.2, "by_their_bonds_alone": 1.1, "in_the_pure_crystal": 4.4}, "1.5 THz": {"by_the_defects": 9.9, "by_their_bonds_alone": 8.6, "in_the_pure_crystal": 7.9}, "2 THz": {"by_the_defects": 83, "by_their_bonds_alone": 78, "in_the_pure_crystal": 27}, "3 THz": {"by_the_defects": 67, "by_their_bonds_alone": 66, "in_the_pure_crystal": 50}, "4 THz": {"by_the_defects": 73, "by_their_bonds_alone": 70, "in_the_pure_crystal": 70}}}, "lowest_resonance": {"frequency_THz": 2.6}, "the_guest's_neighbours": [{"to": "4 Ga", "distance_Å": 2.06, "stretching_constant_eV_per_Å2": 2.0}, {"to": "6 As", "distance_Å": 2.97, "stretching_constant_eV_per_Å2": 2.4}], "principal_stiffnesses_against_moving_that_atom_alone_eV_per_Å2": {"O": [9.6, 9.6, 9.6]}}, "PBEsol": {"mean_conductivity_at_300_K_without_free_carriers_W_per_m_K": {"pure": 36.9, "1e17 per cm³": 36.9, "1e18 per cm³": 36.5, "1e19 per cm³": 33.2, "1e20 per cm³": 21.4, "1e21 per cm³": 9.48}, "defects_per_cm3_that_lower_it_by": {"a tenth": 9.9e+18, "half": 1.6e+20}, "with_1e20_defects_per_cm3": {"fall_at_300_K_percent": 42, "added_thermal_resistivity_at_300_K_m_K_per_kW": 20, "conductivity_at_300_K_with_part_of_the_scattering_W_per_m_K": {"the change of the bonds alone, as if the guest had no mass": 21.8}, "other_conductivities_W_per_m_K": {"at 200 K": {"pure": 61.0, "with_defects": 30.1}, "at 400 K": {"pure": 26.2, "with_defects": 16.9}, "at 600 K": {"pure": 16.1, "with_defects": 11.8}, "with boundaries that limit free paths to 20 nm, at 300 K": {"pure": 6.14, "with_defects": 4.38}, "with boundaries that limit free paths to 100 nm, at 300 K": {"pure": 13.6, "with_defects": 7.98}, "with boundaries that limit free paths to 1000 nm, at 300 K": {"pure": 25.8, "with_defects": 13.7}}, "below_which_half_of_the_heat_is_carried_by_relaxation_times_at_300_K": {"frequency_THz": {"pure": 1.6}, "free_path_nm": {"pure": 250}}, "mean_scattering_rates_of_phonons_at_300_K_per_ns": {"0.5 THz": {"by_the_defects": 0.079, "by_their_bonds_alone": 0.077, "in_the_pure_crystal": 1.9}, "1 THz": {"by_the_defects": 1.6, "by_their_bonds_alone": 1.5, "in_the_pure_crystal": 5.0}, "1.5 THz": {"by_the_defects": 19, "by_their_bonds_alone": 17, "in_the_pure_crystal": 11}, "2 THz": {"by_the_defects": 86, "by_their_bonds_alone": 84, "in_the_pure_crystal": 44}, "3 THz": {"by_the_defects": 56, "by_their_bonds_alone": 56, "in_the_pure_crystal": 70}, "4 THz": {"by_the_defects": 59, "by_their_bonds_alone": 54, "in_the_pure_crystal": 130}}}, "lowest_resonance": {"frequency_THz": 2.4}, "the_guest's_neighbours": [{"to": "4 Ga", "distance_Å": 2.08, "stretching_constant_eV_per_Å2": 2.3}, {"to": "6 As", "distance_Å": 2.98, "stretching_constant_eV_per_Å2": 2.1}], "principal_stiffnesses_against_moving_that_atom_alone_eV_per_Å2": {"O": [8.9, 8.9, 8.9]}}}, "agreement": "At 300 K, 1e20 of these defects per cm³ lower the mean conductivity by 45% in r²SCAN, 47% in HSE06 and 42% in PBEsol. So the methods agree closely on the added resistivity, whose largest value is 1.04 times the smallest. The lowest resonance is at 2.6 THz in r²SCAN, 2.6 THz in HSE06 and 2.4 THz in PBEsol.", "structure": {"host": {"cell_in_Å": {"r²SCAN": {"a": 5.672}, "HSE06": {"a": 5.667}, "PBEsol": {"a": 5.683}}, "sites_in_r²SCAN": [["Ga", "4a", 0.0, 0.0, 0.0], ["As", "4c", 0.25, 0.25, 0.25]], "starting_structure": "a measured one from the Crystallography Open Database"}, "the_guest's_place_in_r²SCAN_as_fractions_of_the_cell": [0.25, 0.25, 0.75], "nearby_atoms_in_r²SCAN_in_Å_from_the_guest_with_x_along_a_and_y_in_the_plane_of_a_and_b": [["O", 0.0, 0.0, 0.0], ["Ga", -1.19, -1.19, 1.19], ["Ga", 1.19, 1.19, 1.19], ["Ga", -1.19, 1.19, -1.19], ["Ga", 1.19, -1.19, -1.19], ["As", 0.0, 0.0, 2.98], ["As", -2.98, 0.0, 0.0], ["As", 0.0, 2.98, 0.0], ["As", 0.0, -2.98, 0.0], ["As", 2.98, 0.0, 0.0], ["As", 0.0, 0.0, -2.98]]}, "notes": {"on all the methods": ["These values are for this defect alone, spread at random, with no clusters or precipitates. The higher concentrations may be far more than the crystal can dissolve.", "A charged defect comes with free carriers or with other defects that balance its charge, and their own scattering is left out, as is any heat that carriers conduct. For a shallow dopant, the free carriers can scatter more than the dopant does.", "The charge's pull on the ions is included only within the supercell. In 16 tests in r²SCAN, carrying it on to 11 Å by Coulomb's law typically raised the added resistivity by about 10% (from −4 to +21%), so it's probably a little low here, unless other charges screen that pull. The rates at the lowest frequencies typically rose by half, and at most nearly threefold, while some others fell. In 56 more tests it moved the lowest resonance by over 10% in about a tenth, and at most by a factor of two.", "Spin–orbit coupling is left out.", "In r²SCAN, the added resistivity at 1e20 per cm³ changes by 1.1% without the finest mesh of wavevectors, by relaxation times.", "The pure crystal's own force constants and scattering rates were calculated once beforehand, in 113 core-hours, which the runs below leave out.", "VASP prints its BRMIX warning once in a charged cell's first, rough run, since that starts from neutral atoms' density. That one is harmless."]}, "run_times": ["r²SCAN relaxation in VASP, 2 runs (65 to 217 atoms): 612 to 1,927 s each on 32 vCPUs (AMD EPYC).", "r²SCAN relaxation in VASP (65 atoms): 123 s on 16 vCPUs (AMD EPYC).", "r²SCAN force constants in VASP (65 atoms): 798 s on 16 vCPUs (AMD EPYC).", "the change in the force constants, and the supercell's stability, 4 runs: 1 to 2 s each on 4 vCPUs (AMD EPYC, Intel Xeon).", "r²SCAN force constants in VASP, 4 runs (217 atoms): 1,301 to 2,876 s each on 32 vCPUs (AMD EPYC, Intel Xeon).", "the T-matrix, and the Boltzmann equation in phono3py, 3 runs: 326 to 361 s each on 16 vCPUs (AMD EPYC).", "the scattering's phase shifts, for any resonances, 3 runs: 65 to 70 s each on 16 vCPUs (AMD EPYC).", "HSE06 relaxation in VASP (65 atoms): 294 s on 16 vCPUs (AMD EPYC).", "HSE06 force constants in VASP (65 atoms): 2,760 s on 16 vCPUs (AMD EPYC).", "PBEsol relaxation in VASP (65 atoms): 131 s on 16 vCPUs (AMD EPYC).", "PBEsol force constants in VASP (65 atoms): 442 s on 16 vCPUs (Intel Xeon)."]}